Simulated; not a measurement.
{"formula": "SnTa3S6", "space_group": "P6_3/mcm", "property": "phonon spectrum", "method": {"name": "harmonic phonons by finite displacements in r²SCAN", "program": "The DFT code for the forces and phonopy 4.13 for the interpolation, with our own scripts for the force constants and sums", "known_error": "In our tests on crystals that r²SCAN makes metals without moments, the entropy at 298 K was typically 2% from the measured one and at worst 13% too low (13 crystals), the highest optical frequency at Γ, without any longitudinal shift, typically 4% and at worst 14% (14), and the zone's boundary wasn't tested."}, "notes": ["The force constants are from frozen waves at 4 distinct wavevectors, on a superlattice that is at least 11 Å across. The softest waves were calculated again with more k-points.", "The electrons are smeared by 0.15 eV, which weakens any anomaly that comes from the Fermi surface.", "The sums over the modes are given whether or not the crystal survives to each temperature, and leave out anharmonicity, thermal expansion and the electrons' part.", "The k-points can move a metal's low modes far: in our tests a denser mesh raised one by half in one metal, and made a large imaginary one real in another.", "An instability that the Fermi surface causes between the calculated wavevectors could be missed, as could a weak one to a uniform strain.", "The Debye temperature is that of a Debye spectrum with the same mean frequency, and can lie far from the usual one, which rests on the sound waves.", "The dispersion's lines are in the reciprocal axes of the conventional cell, and run from Γ up to the wave that doubles the primitive cell. A point with * is interpolated, which is least sure for the lowest branches, and can make a real mode imaginary.", "The values leave out spin–orbit coupling."], "values": {"has_imaginary_modes": false, "highest_frequency_cm-1": 379, "optical_frequencies_at_gamma_cm-1": [33, 33, 61, 68, 70, 70, 71, 71, 80, 125, 125, 127, 127, 134, 134, 137, 138, 148, 148, 150, 150, 261, 261, 262, 262, 275, 275, 294, 294, 313, 316, 320, 320, 320, 320, 322, 322, 323, 323, 330, 330, 331, 331, 331, 332, 334, 334, 340, 340, 349, 349, 360, 363, 363, 368, 374, 379], "frequencies_at_zone_boundary_cm-1": {"A": [23, 23, 23, 23, 41, 41, 71, 71, 71, 71, 77, 77, 126, 126, 126, 126, 134, 134, 138, 138, 149, 149, 149, 149, 262, 262, 262, 262, 284, 284, 284, 284, 314, 314, 320, 320, 320, 320, 322, 322, 323, 323, 330, 330, 330, 330, 332, 332, 336, 336, 336, 336, 358, 358, 358, 358, 365, 365, 377, 377], "M": [54, 59, 61, 67, 71, 74, 81, 91, 101, 101, 104, 104, 104, 105, 118, 118, 125, 126, 126, 126, 126, 131, 134, 139, 279, 285, 287, 287, 291, 292, 295, 300, 301, 305, 308, 308, 308, 309, 309, 313, 317, 317, 317, 320, 320, 320, 330, 330, 331, 332, 340, 342, 343, 347, 358, 359, 366, 370, 372, 376], "L": [59, 59, 67, 67, 68, 68, 87, 87, 101, 101, 104, 104, 105, 105, 118, 118, 126, 126, 126, 126, 129, 129, 136, 136, 283, 283, 287, 287, 291, 291, 300, 300, 301, 301, 308, 308, 309, 309, 315, 315, 315, 315, 317, 317, 322, 322, 326, 326, 330, 330, 341, 341, 344, 344, 365, 365, 367, 367, 372, 372]}, "dispersion_cm-1": {"(ζ, 0, 0)": {"ζ = 0": [0, 0, 0, 33, 33, 61, 68, 70, 70, 71, 71, 80, 125, 125, 127, 127, 134, 134, 137, 138, 148, 148, 150, 150, 261, 261, 262, 262, 275, 275, 294, 294, 313, 316, 320, 320, 320, 320, 322, 322, 323, 323, 330, 330, 331, 331, 331, 332, 334, 334, 340, 340, 349, 349, 360, 363, 363, 368, 374, 379], "ζ = 1/4*": [38, 50, 50, 64, 67, 69, 70, 71, 76, 81, 86, 86, 120, 120, 122, 122, 123, 125, 132, 133, 141, 144, 145, 145, 270, 271, 276, 278, 282, 290, 297, 299, 303, 304, 307, 310, 311, 311, 312, 314, 318, 318, 318, 319, 334, 335, 335, 335, 340, 340, 341, 341, 349, 353, 354, 360, 364, 367, 371, 378], "ζ = 1/2": [54, 59, 61, 67, 71, 74, 81, 91, 101, 101, 104, 104, 104, 105, 118, 118, 125, 126, 126, 126, 126, 131, 134, 139, 279, 285, 287, 287, 291, 292, 295, 300, 301, 305, 308, 308, 308, 309, 309, 313, 317, 317, 317, 320, 320, 320, 330, 330, 331, 332, 340, 342, 343, 347, 358, 359, 366, 370, 372, 376]}, "(ζ, ζ, 0)": {"ζ = 0": [0, 0, 0, 33, 33, 61, 68, 70, 70, 71, 71, 80, 125, 125, 127, 127, 134, 134, 137, 138, 148, 148, 150, 150, 261, 261, 262, 262, 275, 275, 294, 294, 313, 316, 320, 320, 320, 320, 322, 322, 323, 323, 330, 330, 331, 331, 331, 332, 334, 334, 340, 340, 349, 349, 360, 363, 363, 368, 374, 379], "ζ = 1/3*": [55, 62, 68, 68, 69, 69, 100, 102, 102, 105, 108, 109, 109, 109, 110, 110, 110, 110, 127, 127, 129, 129, 130, 137, 288, 288, 289, 289, 295, 296, 299, 299, 300, 300, 300, 300, 301, 303, 312, 316, 316, 320, 322, 323, 328, 329, 329, 333, 333, 333, 333, 335, 335, 336, 359, 359, 365, 372, 372, 374], "ζ = 1/2": [54, 59, 61, 67, 71, 74, 81, 91, 101, 101, 104, 104, 104, 105, 118, 118, 125, 126, 126, 126, 126, 131, 134, 139, 279, 285, 287, 287, 291, 292, 295, 300, 301, 305, 308, 308, 308, 309, 309, 313, 317, 317, 317, 320, 320, 320, 330, 330, 331, 332, 340, 342, 343, 347, 358, 359, 366, 370, 372, 376]}, "(0, 0, ζ)": {"ζ = 0": [0, 0, 0, 33, 33, 61, 68, 70, 70, 71, 71, 80, 125, 125, 127, 127, 134, 134, 137, 138, 148, 148, 150, 150, 261, 261, 262, 262, 275, 275, 294, 294, 313, 316, 320, 320, 320, 320, 322, 322, 323, 323, 330, 330, 331, 331, 331, 332, 334, 334, 340, 340, 349, 349, 360, 363, 363, 368, 374, 379], "ζ = 1/4*": [12, 12, 22, 30, 30, 55, 70, 70, 71, 71, 71, 80, 125, 125, 127, 127, 134, 134, 138, 138, 148, 148, 150, 150, 262, 262, 262, 262, 277, 277, 291, 291, 313, 315, 320, 320, 320, 320, 322, 322, 323, 323, 330, 330, 331, 331, 331, 332, 334, 334, 338, 338, 352, 352, 361, 362, 362, 367, 375, 378], "ζ = 1/2": [23, 23, 23, 23, 41, 41, 71, 71, 71, 71, 77, 77, 126, 126, 126, 126, 134, 134, 138, 138, 149, 149, 149, 149, 262, 262, 262, 262, 284, 284, 284, 284, 314, 314, 320, 320, 320, 320, 322, 322, 323, 323, 330, 330, 330, 330, 332, 332, 336, 336, 336, 336, 358, 358, 358, 358, 365, 365, 377, 377]}}, "density_of_states": {"bin_width_cm-1": 20, "percent_of_modes": [0, 1, 4, 9, 4, 9, 11, 3, 0, 0, 0, 0, 0, 3, 10, 19, 14, 6, 8]}, "mean_frequency_cm-1": 233, "mean_frequency_by_element_cm-1": {"Sn": 72, "Ta": 148, "S": 303}, "debye_temperature_of_the_mean_frequency_K": 448, "widest_gap_cm-1": 111, "branch_groups": [{"branches": 24, "range_cm-1": [0, 150], "kinetic_energy_percent": {"Ta": 62, "Sn": 25, "S": 13}}, {"branches": 36, "range_cm-1": [261, 379], "kinetic_energy_percent": {"S": 91}}], "zero_point_energy_meV_per_atom": 43.4, "vibrational_free_energy_meV_per_atom": {"50 K": 43, "100 K": 40, "200 K": 25, "298 K": 1, "600 K": -114, "1000 K": -324}, "vibrational_entropy_J_per_K_mol_atoms": {"50 K": 2.9, "100 K": 8.6, "200 K": 19.4, "298 K": 27.7, "600 K": 44.0, "1000 K": 56.5}, "isochoric_heat_capacity_J_per_K_mol_atoms": {"50 K": 5.4, "100 K": 11.6, "200 K": 19.3, "298 K": 22.0, "600 K": 24.2, "1000 K": 24.7}, "isochoric_specific_heat_at_298_K_J_per_g_K": 0.258, "mean_on_site_force_constant_N_per_m": {"Sn": 40, "Ta": 306, "S": 182}, "rms_displacement_along_one_axis_at_298_K_Å": {"Sn": 0.118, "Ta": 0.065, "S": 0.075}, "rms_displacement_along_one_axis_at_0_K_Å": {"Sn": 0.046, "Ta": 0.029, "S": 0.045}, "rms_displacement_by_axis_at_298_K_Å": {"Sn": {"c": 0.127, "perpendicular to c": 0.114}, "Ta": {"c": 0.072, "perpendicular to c": 0.061}, "S": {"c": 0.079, "perpendicular to c": 0.073}}}, "structure": {"cell": {"a": 5.791, "c": 14.584}, "sites": [["Sn", "2b", 0, 0, 0], ["Ta", "2a", 0, 0, 0.25], ["Ta", "4c", "1/3", "2/3", 0.25], ["S", "12k", 0.3351, 0, 0.1436]], "relaxed_in": "r²SCAN", "starting_structure": "a calculated one from the Materials Project"}, "ground_state": {"method": "r²SCAN", "program": "dft", "energy_above_hull_meV_per_atom": 0, "magnetic_order": "none"}, "notes_on_the_results": {"notes": ["The zone's boundary is listed only where a wave doubles the cell. The softest mode there has 68% of its kinetic energy on Ta and 23% on S, and moves the atoms mostly perpendicular to c."]}, "run_times": {"this_property": ["r²SCAN single point, 39 runs: from 18 s (20 atoms, 400 k-points) to 7.9 min (40 atoms, 576 k-points) on 16 vCPUs, summing to 1.9 h.", "phonopy, phonon spectrum and thermal properties from given force constants (20 atoms): 2 s on 4 vCPUs (AMD EPYC).", "phonopy, phonon density of states from given force constants (20 atoms): 2 s on 4 vCPUs (AMD EPYC).", "phonopy, phonon dispersion from given force constants (20 atoms): 2 s on 4 vCPUs (AMD EPYC).", "Together these used 30 vCPU-hours."]}}